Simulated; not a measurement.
{"formula": "C11H14N4O7", "space_group": "P-1", "property": "electric field gradients and quadrupole couplings", "method": {"name": "r²SCAN+rVV10", "program": "dft", "known_error": "In our tests on 74 crystals, 83 quadrupole couplings of various elements lay typically 10% from the measured ones, and within 25% four times in five, though small ones can be far off."}, "notes": ["The gradients are for atoms at rest. Vzz is the tensor's principal value of largest size. A coupling is the size of eQVzz/h, for the isotope's tabulated quadrupole moment Q (Stone, IAEA, INDC(NDS)-0833, 2021). A site's number counts its element's sites in the structure's order.", "Our tests had no ²H, and no ¹⁴N in a molecule. Where water or a CH₃, NH₃ or NH₄ group turns, a measured coupling is an average, and can be far smaller.", "The remaining notes are on the crystal's structure and ground state.", "In a crystal of molecules, the gap in r²SCAN+rVV10 was typically 35 to 45% narrower than by G₀W₀ in our tests."], "caution": "Some of these results are doubtful; see the notes after them.", "structure": {"cell": {"a": 6.55, "b": 9.177, "c": 11.677, "alpha": 104.35, "beta": 94.38, "gamma": 110.31}, "sites": [["C", "2i", 0.053, 0.2684, 0.0973], ["C", "2i", 0.1289, 0.8649, 0.9997], ["C", "2i", 0.211, 0.6004, 0.8384], ["C", "2i", 0.2129, 0.9057, 0.5183], ["C", "2i", 0.2415, 0.9743, 0.4253], ["C", "2i", 0.2364, 0.9992, 0.643], ["C", "2i", 0.2914, 0.7984, 0.0455], ["C", "2i", 0.3089, 0.1415, 0.4494], ["C", "2i", 0.3183, 0.1736, 0.6577], ["C", "2i", 0.3544, 0.2433, 0.5665], ["C", "2i", 0.3881, 0.7262, 0.9416], ["H", "2i", 0.0763, 0.4256, 0.2656], ["H", "2i", 0.0538, 0.9141, 0.072], ["H", "2i", 0.1418, 0.3695, 0.0638], ["H", "2i", 0.1176, 0.7567, 0.7614], ["H", "2i", 0.1719, 0.2261, 0.134], ["H", "2i", 0.1189, 0.4923, 0.8636], ["H", "2i", 0.2145, 0.9636, 0.9625], ["H", "2i", 0.2049, 0.7049, 0.0873], ["H", "2i", 0.212, 0.8981, 0.3339], ["H", "2i", 0.2812, 0.5642, 0.7596], ["H", "2i", 0.4244, 0.8941, 0.115], ["H", "2i", 0.4145, 0.3741, 0.5843], ["H", "2i", 0.4905, 0.8234, 0.9082], ["H", "2i", 0.4942, 0.6679, 0.9701], ["O", "2i", 0.0916, 0.6539, 0.3792], ["O", "2i", 0.1865, 0.671, 0.5654], ["O", "2i", 0.1932, 0.9419, 0.7278], ["O", "2i", 0.2228, 0.249, 0.8418], ["O", "2i", 0.336, 0.123, 0.2531], ["O", "2i", 0.3514, 0.3527, 0.3699], ["O", "2i", 0.4715, 0.5917, 0.1936], ["N", "2i", 0.0452, 0.6652, 0.8003], ["N", "2i", 0.1577, 0.7322, 0.4865], ["N", "2i", 0.3341, 0.2101, 0.3513], ["N", "2i", 0.3599, 0.2839, 0.7773]], "relaxed_in": "r²SCAN+rVV10", "starting_structure": "a measured one from the Crystallography Open Database"}, "values": {"sites": {"C1": {"Vzz_1e21_V_per_m2": 4.01, "asymmetry": 0.16}, "C2": {"Vzz_1e21_V_per_m2": -0.82, "asymmetry": 0.93}, "C3": {"Vzz_1e21_V_per_m2": 3.81, "asymmetry": 0.08}, "C4": {"Vzz_1e21_V_per_m2": 2.74, "asymmetry": 0.53}, "C5": {"Vzz_1e21_V_per_m2": 3.87, "asymmetry": 0.22}, "C6": {"Vzz_1e21_V_per_m2": 3.03, "asymmetry": 0.06}, "C7": {"Vzz_1e21_V_per_m2": -0.55, "asymmetry": 0.13}, "C8": {"Vzz_1e21_V_per_m2": 2.59, "asymmetry": 0.58}, "C9": {"Vzz_1e21_V_per_m2": 2.68, "asymmetry": 0.65}, "C10": {"Vzz_1e21_V_per_m2": 3.75, "asymmetry": 0.24}, "C11": {"Vzz_1e21_V_per_m2": 0.93, "asymmetry": 0.74}, "H1": {"Vzz_1e21_V_per_m2": 3.11, "asymmetry": 0.01, "isotope": "2H", "quadrupole_coupling_size_MHz": 0.215, "highest_NQR_line_MHz": 0.162}, "H2": {"Vzz_1e21_V_per_m2": 2.75, "asymmetry": 0.02, "isotope": "2H", "quadrupole_coupling_size_MHz": 0.19, "highest_NQR_line_MHz": 0.143}, "H3": {"Vzz_1e21_V_per_m2": 2.69, "asymmetry": 0.07, "isotope": "2H", "quadrupole_coupling_size_MHz": 0.186, "highest_NQR_line_MHz": 0.142}, "H4": {"Vzz_1e21_V_per_m2": 2.39, "asymmetry": 0.02, "isotope": "2H", "quadrupole_coupling_size_MHz": 0.166, "highest_NQR_line_MHz": 0.125}, "H5": {"Vzz_1e21_V_per_m2": 2.65, "asymmetry": 0.08, "isotope": "2H", "quadrupole_coupling_size_MHz": 0.183, "highest_NQR_line_MHz": 0.141}, "H6": {"Vzz_1e21_V_per_m2": 2.69, "asymmetry": 0.07, "isotope": "2H", "quadrupole_coupling_size_MHz": 0.186, "highest_NQR_line_MHz": 0.143}, "H7": {"Vzz_1e21_V_per_m2": 2.67, "asymmetry": 0.02, "isotope": "2H", "quadrupole_coupling_size_MHz": 0.185, "highest_NQR_line_MHz": 0.139}, "H8": {"Vzz_1e21_V_per_m2": 2.71, "asymmetry": 0.01, "isotope": "2H", "quadrupole_coupling_size_MHz": 0.188, "highest_NQR_line_MHz": 0.141}, "H9": {"Vzz_1e21_V_per_m2": 2.8, "asymmetry": 0.02, "isotope": "2H", "quadrupole_coupling_size_MHz": 0.194, "highest_NQR_line_MHz": 0.146}, "H10": {"Vzz_1e21_V_per_m2": 2.72, "asymmetry": 0.06, "isotope": "2H", "quadrupole_coupling_size_MHz": 0.188, "highest_NQR_line_MHz": 0.144}, "H11": {"Vzz_1e21_V_per_m2": 2.71, "asymmetry": 0.01, "isotope": "2H", "quadrupole_coupling_size_MHz": 0.187, "highest_NQR_line_MHz": 0.141}, "H12": {"Vzz_1e21_V_per_m2": 2.72, "asymmetry": 0.04, "isotope": "2H", "quadrupole_coupling_size_MHz": 0.188, "highest_NQR_line_MHz": 0.143}, "H13": {"Vzz_1e21_V_per_m2": 2.7, "asymmetry": 0.02, "isotope": "2H", "quadrupole_coupling_size_MHz": 0.187, "highest_NQR_line_MHz": 0.141}, "H14": {"Vzz_1e21_V_per_m2": 2.73, "asymmetry": 0.02, "isotope": "2H", "quadrupole_coupling_size_MHz": 0.189, "highest_NQR_line_MHz": 0.142}, "O1": {"Vzz_1e21_V_per_m2": -21.4, "asymmetry": 0.8, "isotope": "17O", "quadrupole_coupling_size_MHz": 13.2, "highest_NQR_line_MHz": 3.62}, "O2": {"Vzz_1e21_V_per_m2": -23.0, "asymmetry": 0.63, "isotope": "17O", "quadrupole_coupling_size_MHz": 14.2, "highest_NQR_line_MHz": 4.01}, "O3": {"Vzz_1e21_V_per_m2": -15.8, "asymmetry": 0.32, "isotope": "17O", "quadrupole_coupling_size_MHz": 9.8, "highest_NQR_line_MHz": 2.88}, "O4": {"Vzz_1e21_V_per_m2": -22.6, "asymmetry": 0.61, "isotope": "17O", "quadrupole_coupling_size_MHz": 14.0, "highest_NQR_line_MHz": 3.95}, "O5": {"Vzz_1e21_V_per_m2": -21.6, "asymmetry": 0.74, "isotope": "17O", "quadrupole_coupling_size_MHz": 13.4, "highest_NQR_line_MHz": 3.7}, "O6": {"Vzz_1e21_V_per_m2": -21.7, "asymmetry": 0.78, "isotope": "17O", "quadrupole_coupling_size_MHz": 13.4, "highest_NQR_line_MHz": 3.69}, "O7": {"Vzz_1e21_V_per_m2": -22.1, "asymmetry": 0.68, "isotope": "17O", "quadrupole_coupling_size_MHz": 13.7, "highest_NQR_line_MHz": 3.82}, "N1": {"Vzz_1e21_V_per_m2": -2.05, "asymmetry": 0.6, "Vzz_axis": "at 57° to the line to its nearest atom, an H", "isotope": "14N", "quadrupole_coupling_size_MHz": 1.01, "highest_NQR_line_MHz": 0.912}, "N2": {"Vzz_1e21_V_per_m2": -2.02, "asymmetry": 0.36, "Vzz_axis": "at 59° to its shortest bond (to O)", "isotope": "14N", "quadrupole_coupling_size_MHz": 0.996, "highest_NQR_line_MHz": 0.837}, "N3": {"Vzz_1e21_V_per_m2": -2.12, "asymmetry": 0.32, "Vzz_axis": "at 61° to its shortest bond (to O)", "isotope": "14N", "quadrupole_coupling_size_MHz": 1.05, "highest_NQR_line_MHz": 0.873}, "N4": {"Vzz_1e21_V_per_m2": -2.09, "asymmetry": 0.36, "Vzz_axis": "at 61° to its shortest bond (to O)", "isotope": "14N", "quadrupole_coupling_size_MHz": 1.03, "highest_NQR_line_MHz": 0.869}}}, "ground_state": {"method": "r²SCAN+rVV10", "program": "dft", "energy_above_hull_meV_per_atom": 456, "magnetic_order": "none"}, "notes_on_the_results": {"notes": ["By Löwdin's projections, N1's p orbital along the axis of Vzz holds 1.40 electrons, and the two across it 1.28 each on average; N3's p orbital along the axis of Vzz holds 1.13 electrons, and the two across it 1.06 each on average; N4's p orbital along the axis of Vzz holds 1.13 electrons, and the two across it 1.06 each on average. These counts move charge from anions to cations, so they compare only between sites with like neighbours, and to about 0.03 electron. In our tests an imbalance of under 0.2 electron followed the gradient poorly.", "Where the asymmetry is near 1, Vzz's sign and axis say little.", "The remaining notes are on the crystal's structure and ground state.", "Its volume ends 8% smaller than in the measured structure from which it began. The calculation leaves out thermal and zero-point expansion."]}, "run_times": {"this_property": ["r²SCAN+rVV10 single point with electric field gradients (72 atoms, 72 k-points): 49 s on 16 vCPUs (Intel Xeon).", "r²SCAN+rVV10 single point (72 atoms, 72 k-points): 78 s on 16 vCPUs (Intel Xeon).", "Together these used 34 vCPU-minutes."]}}